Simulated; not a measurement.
{"formula": "CeIn3Br6", "space_group": "P2_1/c", "property": "Bader charges", "method": {"name": "r²SCAN+U (U = 1 eV on Ce), with Bader's analysis of the density", "program": "our DFT code", "known_error": "In our tests on over 100 crystals, our DFT code's and VASP's mean charges of an element differed by 0.01 e in the median, and by about 0.3 e at most, in perchlorates, where our DFT code's match a calculation with all the electrons."}, "notes": ["A Bader charge is not an oxidation state: in a salt it's usually smaller, and in an alloy it also counts how the atoms share the space.", "Our own script averages the atoms' charges, and gives any maximum of the density on a bond between two like atoms of a non-metal or metalloid to those atoms.", "The remaining notes are on the crystal's structure and ground state.", "In our tests on UO₂, CeO₂ and CeF₃, the gap in r²SCAN+U was about 1 to 3 eV too narrow (against the measured gaps in Chen and Kaltsoyannis, J. Phys. Chem. C 126, 11426, 2022; Lukens et al., Chemical Science, 2023; and Itoh et al., Journal of Luminescence, 2009).", "r²SCAN+U can choose the wrong magnetic order, or give one to a crystal that really has none."], "caution": "The crystal's structure or ground state is in some doubt; see the notes after the results.", "structure": {"cell": {"a": 7.631, "b": 8.746, "c": 12.91, "beta": 120.7}, "sites": [["Ce", "2a", 0, 0, 0], ["In", "2d", 0.5, 0, 0.5], ["In", "4e", 0.3036, 0.0843, 0.7695], ["Br", "4e", 0.0818, 0.0684, 0.2426], ["Br", "4e", 0.2375, 0.7185, 0.0831], ["Br", "4e", 0.3691, 0.1607, 0.0446]], "relaxed_in": "r²SCAN+U (U = 1 eV on Ce)", "starting_structure": "a calculated one from the Alexandria database"}, "values": {"mean_charges_e": {"Ce": 1.98, "In": 0.76, "Br": -0.71}, "mean_basin_volumes_Å3": {"Ce": 21.1, "In": 32.8, "Br": 41.3}}, "ground_state": {"method": "r²SCAN+U", "program": "our DFT code", "energy_above_hull_meV_per_atom": 35, "magnetic_order": "ferromagnetic", "kind_of_order_is_decided_in_this_method": false}, "notes_on_the_results": {"notes": ["The remaining notes are on the crystal's structure and ground state.", "The magnetic order is undecided, since the lowest states are too close to rank with confidence. The spins lie 7.6 Å or more apart and hardly couple, so they would be paramagnetic at all but the lowest temperatures."]}, "run_times": {"this_property": ["Our DFT code, r²SCAN+U single point with Bader charges (20 atoms, 60 k-points, spin-polarised): 74 s on 16 vCPUs (Intel Xeon)."]}}